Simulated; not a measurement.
{"formula": "TiNb12Al3", "space_group": "Pmmm", "property": "plasma frequency and Fermi velocity", "method": {"name": "r²SCAN", "program": "The DFT code and BoltzTraP2 26.3.1", "known_error": "In our tests on 28 metals, its plasma frequencies missed the measured ones by 13% in the median and were mostly too high, most of all in the magnets Fe and FeSn, at 1.7 and 2.6 times the measured."}, "notes": ["BoltzTraP2 interpolated the bands from 6156 irreducible k-points. The sums over the Fermi surface are at 300 K, without spin–orbit coupling. The plasma frequency is Drude's, unscreened. All electrons are taken to have one mean free path λ, which isn't calculated. Correlations that make electrons heavier are left out."], "values": {"plasma_frequency_eV": 2.97, "rms_fermi_velocity_1e5_m_per_s": 2.23, "resistivity_times_mean_free_path_1e-16_ohm_m2": 13.7, "lowest_plasma_frequency_eV": 2.94, "highest_plasma_frequency_eV": 2.98, "resistivity_times_mean_free_path_along_best_axis_1e-16_ohm_m2": 13.7, "resistivity_times_mean_free_path_along_worst_axis_1e-16_ohm_m2": 13.8}, "structure": {"cell": {"a": 5.183, "b": 5.214, "c": 10.38}, "sites": [["Ti", "1a", 0, 0, 0], ["Nb", "2k", 0.2499, 0.5, 0], ["Nb", "2l", 0.2427, 0.5, 0.5], ["Nb", "2s", 0.5, 0, 0.1262], ["Nb", "2s", 0.5, 0, 0.3772], ["Nb", "4u", 0, 0.2465, 0.2517], ["Al", "1c", 0, 0, 0.5], ["Al", "2t", 0.5, 0.5, 0.2512]], "relaxed_in": "r²SCAN", "starting_structure": "a calculated one from the Alexandria database"}, "ground_state": {"method": "r²SCAN", "program": "dft", "energy_above_hull_meV_per_atom": 16, "magnetic_order": "none"}, "notes_on_the_results": {"notes": ["The plasma frequency is 2.98 eV along a, 2.98 along c and 2.94 along b, with a root mean square of 2.97. On their own k-mesh, these sums have 1.18 states per eV and atom at the Fermi level.", "The resistivity times λ is 13.7 × 10⁻¹⁶ Ω m² along a, 13.7 along b and 13.8 along c, with a harmonic mean of 13.7."]}, "run_times": {"this_property": ["r²SCAN single point with band energies, 18 runs (16 atoms, 180 k-points): from 13 s (bands at 64 k-points) to 63 s (bands at 1,026 k-points) on 16 vCPUs (AMD EPYC), summing to 11 min.", "BoltzTraP2, band interpolation and Boltzmann transport, 5 runs (16 atoms, 12 bands): from 6 s (64 irreducible k-points) to 32 s (2,268 irreducible k-points) on 4 vCPUs, summing to 59 s.", "BoltzTraP2, band interpolation and Boltzmann transport (16 atoms, 12 bands, 6,156 irreducible k-points): 2.0 min on 32 vCPUs (AMD EPYC).", "Together these used 4.1 vCPU-hours."]}}